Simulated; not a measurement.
{"formula": "La5Ge2Si", "space_group": "I4/mcm", "property": "magnetic ground state among collinear orders", "method": {"name": "r²SCAN", "program": "dft", "known_error": "On metals with no moment on V to Ni or in an f shell in our tests, it told rightly whether a magnet has a net moment or is an antiferromagnet in 4 of 7, gave moments to 7 of 18 that have no magnetic order, and made weak magnets' moments several times too large. Its competing phases and elements may have used any of our builds. Put on one zero, their energies agreed within 0.13 meV per atom in nine of ten, but about one magnetic run in fifty ended in another state."}, "notes": ["The moments are spins alone, and a site's is that within a sphere whose radius is about 0.4 of its atom's shortest bond.", "A label such as La1 counts that element's sites, in the structure's order.", "The polarisation is averaged over about 0.1 eV.", "r²SCAN can give a metal moments that are too large, or that the real one lacks, and can choose the wrong order."], "caution": "Some of these results are doubtful; see the notes after them.", "structure": {"cell": {"a": 8.117, "c": 13.987}, "sites": [["La", "4c", 0, 0, 0], ["La", "16l", 0.1756, 0.6756, 0.1486], ["Ge", "8h", 0.3795, 0.8795, 0], ["Si", "4a", 0, 0, 0.25]], "relaxed_in": "r²SCAN", "starting_structure": "a calculated one from the Alexandria database"}, "values": {"magnetic_order": "ferromagnetic", "kind_of_order_is_decided_in_this_method": true, "net_moment_μB_per_formula_unit": 0.74, "magnetisation_T": 0.037, "site_moments_μB": {"La1": 0.29, "La2": 0.04, "Si": -0.04}, "spin_polarisation_at_fermi_level_percent": 32, "list_of_orders": [{"order": "parallel spins (0.2 μB on La)", "energy_meV_per_magnetic_atom": 0}, {"order": "spins opposed in all of the La1–La1 pairs at 6.97 Å", "energy_meV_per_magnetic_atom": 27}, {"order": "no moments", "energy_meV_per_magnetic_atom": 39}]}, "ground_state": {"method": "r²SCAN", "program": "dft", "energy_above_hull_meV_per_atom": 43}, "notes_on_the_results": {"notes": ["By their coarse meshes of k-points, the list's energies can be several meV off.", "This is the lowest state found from eight collinear starts. The list's distances and energies, per magnetic atom, are from rougher runs with fewer k-points, on the structure relaxed from parallel spins. With the two compared states relaxed and with the full k-points, the best other state lies 27 meV per magnetic atom higher. The atoms that count as magnetic here are 1/5 of the La."]}}